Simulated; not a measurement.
{"formula": "CaBiO(PO4)", "space_group": "P-1", "property": "quasiparticle band gap", "method": {"name": "G₀W₀ from r²SCAN, without phonons or spin–orbit coupling, but for the values that name the coupling", "program": "dft", "known_error": "In our tests on nine simple compounds of Tl, Pb or Bi, G₀W₀ from r²SCAN was 0.3 eV too wide on average with spin–orbit coupling."}, "notes": ["For the gap with spin–orbit coupling, each band edge is moved as the coupling moves it in r²SCAN.", "Excitons absorb light below this gap: by some tens of meV in a covalent semiconductor, by up to several tenths of an eV in an oxide, and by 1 to 4 eV where molecular ions or separate groups, such as NO₂⁻ or VO₄³⁻, hold them.", "The DFT code gives the quasiparticle levels, and our own scripts extrapolate them in plane waves and k-points and interpolate them onto a denser mesh of k-points.", "Coordinates of k are in the reciprocal axes of the conventional cell."], "structure": {"cell": {"a": 5.569, "b": 6.676, "c": 6.923, "alpha": 106.25, "beta": 108.14, "gamma": 101.09}, "sites": [["Ca", "2i", 0.1677, 0.1047, 0.3208], ["Bi", "2i", 0.3918, 0.7286, 0.9488], ["P", "2i", 0.2009, 0.6671, 0.3808], ["O", "2i", 0.0202, 0.2307, 0.6075], ["O", "2i", 0.0869, 0.4234, 0.2302], ["O", "2i", 0.2484, 0.9991, 0.9628], ["O", "2i", 0.3775, 0.8036, 0.2984], ["O", "2i", 0.39, 0.6886, 0.6078]], "relaxed_in": "r²SCAN", "starting_structure": "a guess, made by putting other elements into another crystal's structure, and relaxing or resizing it with learned potentials"}, "values": {"band_gap_eV": 5.77, "gap_type": "indirect", "valence_top_at": "zone-boundary point k = (0.5, 0, −0.5)", "conduction_bottom_at": "near k = (0.4, 0.28, −0.31)", "least_direct_gap_eV": 5.9, "least_direct_gap_at": "zone-boundary point k = (0.5, 0, −0.5)", "numerical_error_eV": 0.09, "quasiparticle_weight_at_valence_top": 0.8, "quasiparticle_weight_at_conduction_bottom": 0.84, "gap_between_the_same_states_in_r²SCAN_eV": 4.12, "gap_between_the_same_states_with_bare_exchange_eV": 11.3, "band_gap_with_spin_orbit_eV": 5.43, "gap_type_with_spin_orbit": "indirect, but nearly direct", "conduction_bottom_with_spin_orbit_at": "near k = (0.42, 0.25, −0.38)", "least_direct_gap_with_spin_orbit_eV": 5.47}, "ground_state": {"method": "r²SCAN", "program": "dft", "energy_above_hull_meV_per_atom": 0, "band_gap_eV": 4.12, "band_gap_with_spin_orbit_eV": 3.78, "magnetic_order": "none"}, "notes_on_the_results": {"notes": ["On 36 k-points, with the screening and the empty bands cut off at 100 eV, G₀W₀'s gap is an unconverged 5.41 eV. Extrapolating the mesh, from 16 and 36 points, changes that by −0.01 eV. Extrapolating the basis, by runs with harder PAW files and cutoffs of up to 260 eV on a coarser mesh, and by a remainder that is fitted to higher cutoffs in small cells, changes it by +0.38 eV. An edge lies between the mesh's points, where the correction is interpolated. The numerical error is about ±0.09 eV, mostly from the basis."]}, "run_times": {"this_property": ["G₀W₀@r²SCAN quasiparticle energies with their ground state, 3 runs (16 atoms): from 14 s (16 k-points, 568 bands, 100 eV screening cutoff) to 23 s (4 k-points, 2,196 bands, 260 eV screening cutoff) on 16 vCPUs (AMD EPYC), summing to 56 s.", "G₀W₀@r²SCAN quasiparticle energies with their ground state, 3 runs (16 atoms, 4 k-points): from 12 s (568 bands, 100 eV screening cutoff) to 25 s (1,144 bands, 165 eV screening cutoff) on 4 vCPUs, summing to 52 s.", "r²SCAN single point with band energies, 2 runs (16 atoms, 48 k-points): 8 s (bands at 3 k-points) and 9 s (bands at 21 k-points) on 4 vCPUs (AMD EPYC).", "r²SCAN+SOC single point with band energies (16 atoms, 48 k-points, with a search for the band edges over many further k-points): 19 s on 16 vCPUs (AMD EPYC).", "Together these used 25 vCPU-minutes."]}}